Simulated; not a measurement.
{"formula": "YN", "space_group": "Fm-3m", "property": "Seebeck coefficient against doping and temperature", "of": {"carriers": "electrons"}, "method": {"name": "Boltzmann equation at a constant relaxation time, on HSE06's bands with spin–orbit coupling, as our own script fitted them to its levels and r²SCAN's", "program": "The DFT code and BoltzTraP2 26.3.1", "known_error": "In our tests on 16 doped crystals with gaps under 1 eV in r²SCAN, it missed 66 measured coefficients by 20 μV/K in the median, and nine in ten by under 70."}, "notes": ["BoltzTraP2 interpolated the bands from 169 k-points that symmetry leaves distinct, and misses further points near the edges by about 1 meV.", "Each mass is that of one parabolic band with as many electrons and the same conductivity or Seebeck coefficient. Those are of the electrons alone, and count the undoped crystal's own among them.", "While one sign of carrier conducts, the coefficient depends on how the relaxation time changes with energy, and not on its length. The second set of values has scattering in proportion to the density of states, which in doped crystals missed measurements by more, nearly always falling short, and sometimes had the wrong sign.", "The highest power factor is sought among the dopings of 10¹⁷ to 10²¹ per cm³ that give the coefficient the carriers' own sign, and leave the Fermi level within 0.5 eV of the gap.", "Doping only moves the Fermi level in the static crystal's bands, which is crude at 10²¹ per cm³. Phonon drag and polarons are left out, and whether the crystal can be so doped or so heated isn't calculated."], "caution": "Some of these results are doubtful; see the notes after them.", "structure": {"cell": {"a": 4.896}, "sites": [["Y", "4a", 0, 0, 0], ["N", "4b", 0.5, 0.5, 0.5]], "relaxed_in": "r²SCAN", "starting_structure": "a measured one from the Crystallography Open Database"}, "values": {"net_doping_per_cm3": [1e+18, 1e+19, 1e+20, 1e+21], "seebeck_coefficient_microvolt_per_K": {"300 K": [-442, -248, -89, -22], "600 K": [-532, -336, -154, -44], "900 K": [-577, -389, -201, -65]}, "seebeck_coefficient_with_scattering_by_density_of_states_microvolt_per_K": {"300 K": [-391, -202, -59, -10], "600 K": [-482, -287, -112, -22], "900 K": [-530, -338, -153, -34]}, "conductivity_over_relaxation_time_1e18_per_ohm_m_s": {"300 K": [0.12, 1.1, 11, 88], "600 K": [0.11, 1.1, 11, 88], "900 K": [0.11, 1.0, 10, 87]}, "undoped_seebeck_coefficient_microvolt_per_K": {"600 K": -382, "900 K": -255}, "undoped_seebeck_coefficient_with_scattering_by_density_of_states_microvolt_per_K": {"600 K": -642, "900 K": -473}, "undoped_conductivity_over_relaxation_time_1e18_per_ohm_m_s": {"600 K": 0.00027, "900 K": 0.017}, "undoped_carriers_of_each_sign_per_cm3": {"600 K": 1700000000000000.0, "900 K": 1.1e+17}, "fermi_level_above_the_conduction_band_bottom_eV": {"300 K": [-0.07, 0.0, 0.11, 0.47], "600 K": [-0.19, -0.07, 0.09, 0.47], "900 K": [-0.34, -0.16, 0.05, 0.46]}, "conductivity_mass_in_electron_masses": {"300 K": [0.24, 0.25, 0.26, 0.32], "600 K": [0.26, 0.26, 0.27, 0.32], "900 K": [0.27, 0.27, 0.28, 0.32]}, "seebeck_mass_in_electron_masses": {"300 K": [0.67, 0.67, 0.68, 0.73], "600 K": [0.68, 0.68, 0.69, 0.74], "900 K": [0.69, 0.69, 0.69, 0.74]}, "highest_power_factor_over_relaxation_time_1e10_W_per_m_K2_s": {"300 K": 9.4, "600 K": 25, "900 K": 45}, "doping_at_that_power_factor_per_cm3": {"300 K": 5e+19, "600 K": 1e+20, "900 K": 2e+20}, "seebeck_coefficient_at_that_power_factor_microvolt_per_K": {"300 K": -132, "600 K": -136, "900 K": -138}, "gap_of_these_bands_eV": 1.07}, "ground_state": {"method": "r²SCAN", "program": "dft", "energy_above_hull_meV_per_atom": 0, "magnetic_order": "none"}, "notes_on_the_results": {"notes": ["The bands are r²SCAN's, corrected by a fit to HSE06's own levels at 64 k-points. Near the edges the fit misses a point that is left out of it by about 2 meV, on average.", "The bands have a gap of 1.07 eV, against a gap of 0.56 eV in r²SCAN with spin–orbit coupling.", "Within 0.3 eV of their bottom, the conduction bands have minima at X (3 valleys). Valleys with a barrier of under 15 meV between them count as one.", "The undoped values hang on the gap, and the coefficient above all on the assumption that electrons and holes have the same relaxation time. At 600 K they hold only for a perfect crystal, since a real one's defects can outnumber so few carriers. At 600 K the coefficient can be tens of μV/K off, since the sums count no state over 18 kT from the Fermi level. At 300 K the gap is too wide for the sums to give them.", "The remaining notes are on the crystal's structure and ground state.", "At its size, the gap in r²SCAN is typically 20 to 40% too narrow, by our tests, and can be under half the real one."]}, "run_times": {"this_property": ["r²SCAN+SOC single point with band energies, 6 runs (2 atoms, 9×9×9 k-mesh): from 4 s (bands at 19 k-points) to 10 s (bands at 78 k-points) on 4 vCPUs, summing to 35 s.", "Gaussian-process model of a hybrid's correction to the bands, 3 runs: 1 to 2 s each on 4 vCPUs (Intel Xeon), summing to 4 s.", "HSE06+SOC single point with band energies, 2 runs (2 atoms, 6×6×6 k-mesh, light settings): 31 s (bands at 20 k-points) and 47 s (bands at 28 k-points) on 16 vCPUs (AMD EPYC).", "BoltzTraP2, band interpolation and Boltzmann transport (2 atoms, 4 bands, 169 irreducible k-points): 23 s on 4 vCPUs (Intel Xeon).", "BoltzTraP2, band interpolation and search for valleys (2 atoms, 4 bands, 169 irreducible k-points): 39 s on 4 vCPUs (Intel Xeon).", "Together these used 28 vCPU-minutes."]}}